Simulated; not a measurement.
{"formula": "LaYAg2Sn2", "space_group": "P3m1", "property": "surface energy and work function", "of": {"face": "(1 0 -1 0)", "terminations": ["AgSn, with LaY at 1.37 Å beneath it as cut", "AgSn, with LaY at 1.37 Å beneath it as cut"]}, "method": {"name": "r²SCAN on a slab", "program": "dft", "known_error": "In our r²SCAN tests, work functions were 0.2 eV too low on average and up to 0.7 (37 faces of 16 crystals), and five elements' mean surface energies within 21% of measurement; compounds' are untested."}, "notes": ["The surface stress is rough: in our test on one face of a metal, it went from 0.8 to 1.9 N/m with the mesh and the thickness.", "The cut breaks 10.8 Ag–Sn (2.79 to 2.83 Å), 5.4 La–Ag (3.27 to 3.70 Å), 5.4 La–Sn (3.27 to 3.55 Å), 5.4 Y–Ag (3.07 to 3.47 Å) and 5.4 Y–Sn (3.20 to 3.44 Å) bonds per nm², for the two new faces together.", "The slab's two sides end in the same planes, but their atoms may lie differently, so its energy and stress are their means, and any pair of numbers has one for each.", "The slab is bare and stoichiometric. A learned potential (PET-OMat) chose its cut and starting positions, from which r²SCAN relaxed it, with its middle held. A reconstruction may have been missed, and no other thickness was tried.", "The values leave out spin–orbit coupling."], "values": {"mean_surface_energy_J_per_m2": 1.29, "work_function_eV": [4.32, 4.33], "mean_tensile_surface_stress_averaged_over_directions_N_per_m": 0.9, "outer_atoms_move_out_from_slab_middle_A": [{"Ag": 0.04, "Sn": -0.02}, {"Ag": -0.13, "Sn": 0.05}]}, "structure": {"cell": {"a": 4.753, "c": 7.761}, "sites": [["La", "1a", 0, 0, 0], ["Y", "1a", 0, 0, 0.4971], ["Ag", "1b", "1/3", "2/3", 0.3199], ["Ag", "1c", "2/3", "1/3", 0.7715], ["Sn", "1b", "1/3", "2/3", 0.7092], ["Sn", "1c", "2/3", "1/3", 0.229]], "relaxed_in": "r²SCAN", "starting_structure": "a calculated one from the Open Quantum Materials Database", "slab": {"atoms": 24, "thickness_A": 16.5, "surface_cell": {"a": 4.75, "b": 7.76, "gamma": 90.0}}}, "ground_state": {"method": "r²SCAN", "program": "dft", "energy_above_hull_meV_per_atom": 1, "magnetic_order": "none"}, "notes_on_the_results": {"notes": ["Another cut of this face gives 1.32 J/m², as the mean of its two sides.", "Another cut of this face gives 1.27 J/m², as the mean of its two sides."]}, "run_times": {"this_property": ["The learned potential PET-OMat, first guess at the structure, which DFT may not use (6 atoms): 13 s on 4 vCPUs (AMD EPYC).", "The learned potential PET-OMat, screening and relaxations of candidate slabs, 3 runs (at most 112 atoms): from 28 s (1 face) to 2.9 min (12 faces) on 16 vCPUs, summing to 4.2 min.", "r²SCAN relaxation in a fixed cell, 7 runs (cell with vacuum): from 21 s (12 atoms, 64 k-points, 5 steps) to 3.5 min (30 atoms, 32 k-points, 5 steps) on 16 vCPUs, summing to 12 min.", "r²SCAN single point, 8 runs: from 40 s (12 atoms, 756 k-points) to 2.6 min (60 atoms, 30 k-points, cell with vacuum) on 16 vCPUs, summing to 12 min.", "r²SCAN single point, 4 runs: from 19 s (6 atoms, 1,296 k-points) to 90 s (6 atoms, 1,380 k-points) on 4 vCPUs (AMD EPYC), summing to 3.7 min.", "Together these used 7.8 vCPU-hours.", "These runs were for 7 cuts of its faces together."]}}